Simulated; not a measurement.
{"formula": "CaCo2Si2", "space_group": "I4/mmm", "property": "electric field gradients and quadrupole couplings", "method": {"name": "r²SCAN", "program": "dft", "known_error": "In our tests on 74 crystals, 83 quadrupole couplings of various elements lay typically 10% from the measured ones, and within 25% four times in five, though small ones can be far off."}, "notes": ["The gradients are for atoms at rest. Vzz is the tensor's principal value of largest size. A coupling is the size of eQVzz/h, for the isotope's tabulated quadrupole moment Q (Stone, IAEA, INDC(NDS)-0833, 2021)."], "caution": "Some of these results are doubtful; see the notes after them.", "values": {"sites": {"Ca": {"Vzz_1e21_V_per_m2": -1.68, "asymmetry": 0.0, "isotope": "43Ca", "quadrupole_coupling_size_MHz": 1.66, "highest_NQR_line_MHz": 0.355}, "Co": {"Vzz_1e21_V_per_m2": -3.05, "asymmetry": 0.0, "Vzz_axis": "along c", "isotope": "59Co", "quadrupole_coupling_size_MHz": 31.0, "highest_NQR_line_MHz": 6.63}, "Si": {"Vzz_1e21_V_per_m2": 2.59, "asymmetry": 0.0}}}, "structure": {"cell": {"a": 3.865, "c": 9.891}, "sites": [["Ca", "2a", 0, 0, 0], ["Co", "4d", 0, 0.5, 0.25], ["Si", "4e", 0, 0, 0.3663]], "relaxed_in": "r²SCAN", "starting_structure": "a calculated one from the Materials Project"}, "ground_state": {"method": "r²SCAN", "program": "dft", "energy_above_hull_meV_per_atom": 0, "magnetic_order": "none"}, "notes_on_the_results": {"notes": ["By Löwdin's projections, Co's d orbitals hold 8.02 electrons, and dxy + dx²−y² − (dxz + dyz)/2 − dz² is −0.19, with z along the axis of Vzz. These counts move charge from anions to cations, so they compare only between sites with like neighbours, and to about 0.03 electron. A positive imbalance makes Vzz more positive, but uneven p orbitals, which aren't counted, often outweigh it.", "At Ca and Si, a coarser mesh of k-points may change the gradient by up to a quarter, or by 0.04 × 10²¹ V/m² where it is small."]}, "run_times": {"this_property": ["r²SCAN single point with electric field gradients, 2 runs (5 atoms): 23 s (3,087 k-points) and 33 s (5,400 k-points) on 4 vCPUs (Intel Xeon).", "r²SCAN single point (5 atoms, 1,200 k-points): 9 s on 4 vCPUs (AMD EPYC).", "Together these used 4.3 vCPU-minutes."]}}